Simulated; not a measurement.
{"title": "As in place of N, by its depth in H-covered GaN(000-1)", "sort": "surface segregation", "process": "epitaxy on GaN from the vapour, or its doping, pretreatment or contamination", "equation": "As (deep) + N (shallow) → As (shallow) + N (deep)", "surface": "H-covered GaN(000-1): the face that ends in N. Three top atoms in four bear H.", "series": [{"series": "surface segregation, as the dopant changes (its sublattice: anion sites; crystal: GaN; face: (000-1); cover: H; with one top atom in four uncovered)", "what_changes": "the dopant", "here": "As"}, {"series": "surface segregation, as the face changes (dopant: As; its sublattice: anion sites; crystal: GaN; cover: H)", "what_changes": "the face", "here": "(000-1), with one top atom in four uncovered"}, {"series": "surface segregation, as the crystal changes (dopant: As; its sublattice: anion sites; face: (000-1); cover: H; with one top atom in four uncovered)", "what_changes": "the crystal", "here": "GaN"}], "method": {"slab": "The slab has 10 atomic layers, and was built at the bulk's r²SCAN+rVV10 lattice constants. Its lowest two layers are held, as is the underside's ending of H on three dangling bonds in four and NH₃ on the fourth. The top's reconstruction and cover were chosen, and weren't tested against others. The dopant was relaxed from the lattice's sites. No other form, such as an interstitial, was searched for. For this record DFT relaxed all but the 45 held atoms of the slab's 150 (Ga₆₀AsN₆₂H₂₇), in a periodic cell of 11.01 by 11.01 Å at 120° (1.05 nm²) that is 27.5 Å high.", "dft": "Plane-wave PAW DFT in our DFT code, with a cutoff of 510 eV (around which the plane waves fade out), a 2×2 mesh of k-points shifted from Γ by 0.5 and 0.5 of a step, Gaussian smearing of 0.02 eV and a dipole correction. Structures were converged on r²SCAN+rVV10's own forces, to 0.03 eV/Å unless a doubt says otherwise, by our optimiser, in which a learned potential only chooses the next point. Each energy is then a single point with a search for lower electronic states, magnetic ones included. The values in HSE06-D3(BJ), rev-vdW-DF2, RPBE and ωB97M-V are such single points on r²SCAN+rVV10's structures, and not those methods' own minima or saddles. RPBE has no dispersion term, so can put a state that dispersion binds, as it does a large adsorbed molecule, far too high.", "search": "Each slab was relaxed by DFT from the built lattice, with no search for rebuilt forms, so a lower form may exist."}, "known_errors": ["This sort of step missed our check against measurements. Against 6 measured segregation enthalpies on Si(001) and Ge(001), r²SCAN+rVV10 was off by 0.29 eV on average (53% of their mean size), and too low in 4. On the same structures the error was 0.30 eV (53%) in HSE06-D3(BJ), 0.26 eV (47%) in rev-vdW-DF2, 0.28 eV (51%) in RPBE. Of 9 differences over 0.3 eV between those cases, r²SCAN+rVV10 had the right sign in 8, and was off by 0.39 eV (72%) on average. The references are all one laboratory's, from growth that may not have reached equilibrium, and no compound was checked.", "On our structures, mostly of non-metals, VASP's single points repeated 133 of r²SCAN+rVV10's barriers to 0.008 eV on average (1% of their mean size), and 159 reaction energies to 0.012 eV (1%). A finer k-mesh moved such values by under 0.01 eV on average (under 1%), and by 0.17 eV at most.", "Segregation energies can depend more on the k-mesh than that average, where the dopant gives a carrier. A dopant can also give its carrier to the surface's own states, and its energy then needn't have levelled off by the deep reference's layer.", "Energies are electronic ones, extrapolated to no smearing, with no zero-point, thermal or entropy terms and no spin–orbit coupling. They hold for this slab and coverage, and the slab's size wasn't varied for this case."], "values": [{"quantity": "segregation energy to the top atomic layer (a covered site)", "definition": "The neutral slab's energy with the As atom there, less that with it in the fifth atomic layer, so it's negative where the shallower site is favoured. There is one As atom to 105 Å² of the face, so neither state is the dilute bulk's. Where a layer has several such sites, the lowest counts. In a covered site the As atom starts bonded to that site's H.", "eV": {"r²SCAN+rVV10": -0.67, "HSE06-D3(BJ)": -0.5, "rev-vdW-DF2": -0.58, "RPBE": -0.55, "ωB97M-V": -0.66}, "agreement": "The slab's 4 methods with dispersion agree on the sign, and span 0.17 eV, or 25% of r²SCAN+rVV10's value. RPBE, without dispersion, has the same sign as r²SCAN+rVV10."}, {"quantity": "segregation energy to the top atomic layer (a threefold site)", "definition": "As for the value before, at this site.", "eV": {"r²SCAN+rVV10": -2.71, "HSE06-D3(BJ)": -2.6, "rev-vdW-DF2": -2.63, "RPBE": -2.66, "ωB97M-V": -2.76}, "agreement": "The slab's 4 methods with dispersion agree on the sign, and span 0.16 eV, or 6% of r²SCAN+rVV10's value. RPBE, without dispersion, has the same sign as r²SCAN+rVV10."}, {"quantity": "segregation energy to the third atomic layer", "definition": "As for the value before, at this site.", "eV": {"r²SCAN+rVV10": -0.39, "HSE06-D3(BJ)": -0.36, "rev-vdW-DF2": -0.4, "RPBE": -0.43, "ωB97M-V": -0.41}, "agreement": "The slab's 4 methods with dispersion agree on the sign, and span 0.05 eV, or 13% of r²SCAN+rVV10's value. RPBE, without dispersion, has the same sign as r²SCAN+rVV10."}], "states": {"about": "All of these are r²SCAN+rVV10's, unless a key names another method. An atom's number is its place in the cell, and a bonded neighbour is any atom within about 1.3 times the sum of the covalent radii, which at a saddle can be a mere contact. A slab's gap and edges are those of the whole thin slab at its k-points, surface states and underside included, so they aren't the material's own. Those points omit Γ, so they can overstate even the slab's gap, and serve only to compare states. The dipole is the whole cell's, and is positive where its positive end is on top.", "each": [{"state": "As in the top atomic layer (a covered site)", "formula": "Ga₆₀AsN₆₂H₂₇", "forms_relaxed_by_dft": 1, "bonded_neighbours_Å": {"As5": "H149 1.49, Ga18 2.35, Ga19 2.35, Ga15 2.35"}, "bader_charges_e": {"As5": -0.47}, "gap_eV": {"r²SCAN+rVV10": 2.93, "HSE06-D3(BJ)": 3.65}, "band_edges_from_the_vacuum_eV": {"r²SCAN+rVV10": {"highest_filled": -4.42, "lowest_empty": -1.49}, "HSE06-D3(BJ)": {"highest_filled": -4.85, "lowest_empty": -1.2}}, "dipole_e_Å": 0.06, "positions_Å": "As5 1.80 3.18 19.86; Ga15 0.87 1.34 18.71; Ga18 3.80 3.18 18.64; Ga19 0.87 5.01 18.71; H149 2.14 3.18 21.31"}, {"state": "As in the top atomic layer (a threefold site)", "formula": "Ga₆₀AsN₆₂H₂₇", "forms_relaxed_by_dft": 1, "bonded_neighbours_Å": {"As1": "Ga23 2.37, Ga15 2.37, Ga13 2.37"}, "bader_charges_e": {"As1": -0.89}, "gap_eV": {"r²SCAN+rVV10": 3.0, "HSE06-D3(BJ)": 3.69}, "band_edges_from_the_vacuum_eV": {"r²SCAN+rVV10": {"highest_filled": -4.69, "lowest_empty": -1.68}, "HSE06-D3(BJ)": {"highest_filled": -5.06, "lowest_empty": -1.37}}, "dipole_e_Å": -0.07, "positions_Å": "As1 1.83 0.00 20.17; Ga13 3.69 0.00 18.69; Ga15 0.91 1.61 18.69; Ga23 0.91 -1.61 18.69"}, {"state": "As in the third atomic layer", "formula": "Ga₆₀AsN₆₂H₂₇", "forms_relaxed_by_dft": 2, "bonded_neighbours_Å": {"As30": "Ga40 2.28, Ga44 2.28, Ga41 2.28, Ga18 2.31"}, "bader_charges_e": {"As30": -1.04}, "gap_eV": {"r²SCAN+rVV10": 2.78, "HSE06-D3(BJ)": 3.4}, "band_edges_from_the_vacuum_eV": {"r²SCAN+rVV10": {"highest_filled": -4.15, "lowest_empty": -1.37}, "HSE06-D3(BJ)": {"highest_filled": -4.52, "lowest_empty": -1.12}}, "dipole_e_Å": 0.18, "positions_Å": "Ga18 3.67 3.18 19.26; As30 3.67 3.18 16.95; Ga40 4.70 1.38 16.00; Ga41 1.60 3.18 16.00; Ga44 4.70 4.97 16.00"}, {"state": "As in the fifth atomic layer", "formula": "Ga₆₀AsN₆₂H₂₇", "forms_relaxed_by_dft": 2, "bonded_neighbours_Å": {"As49": "Ga61 2.26, Ga71 2.26, Ga63 2.26, Ga37 2.28"}, "bader_charges_e": {"As49": -1.02}, "gap_eV": {"r²SCAN+rVV10": 2.66, "HSE06-D3(BJ)": 3.27}, "band_edges_from_the_vacuum_eV": {"r²SCAN+rVV10": {"highest_filled": -3.99, "lowest_empty": -1.33}, "HSE06-D3(BJ)": {"highest_filled": -4.35, "lowest_empty": -1.08}}, "dipole_e_Å": 0.19, "positions_Å": "Ga37 1.83 0.00 16.53; As49 1.83 0.00 14.24; Ga61 3.92 0.00 13.39; Ga63 0.79 1.81 13.38; Ga71 0.79 -1.81 13.38"}]}, "run_times": ["r²SCAN+rVV10 relaxation in our DFT code, with the learned potential PET-MAD choosing the steps, 6 runs (150 atoms): 106 to 312 s each on 16 vCPUs (AMD EPYC, Intel Xeon).", "r²SCAN+rVV10 single point in our DFT code, with a search for lower electronic states, 6 runs (150 atoms): 140 to 409 s each on 16 vCPUs (AMD EPYC, Intel Xeon).", "rev-vdW-DF2 single point in our DFT code, with a search for lower electronic states, 4 runs (150 atoms): 122 to 254 s each on 16 vCPUs (AMD EPYC, Intel Xeon).", "RPBE single point in our DFT code, with a search for lower electronic states, 4 runs (150 atoms): 79 to 202 s each on 16 vCPUs (AMD EPYC, Intel Xeon).", "HSE06-D3(BJ) single point in our DFT code, with a search for lower electronic states, 4 runs (150 atoms): 25 to 35 s each on one H100.", "ωB97M-V single point in our DFT code, with a search for lower electronic states, 4 runs (150 atoms): 62 to 73 s each on one H100."]}